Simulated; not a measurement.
{"formula": "Pd(SO4)2", "space_group": "C2/m", "property": "orbital make-up of the electronic states", "method": {"name": "r²SCAN+rVV10, with Löwdin's projections of the states", "program": "our DFT code", "known_error": "In our tests on 61 crystals, our DFT code and VASP agreed within 0.05 eV on a centre and 1 point on a share nine times in ten, but another choice of orbitals often changes a share by 10 to 60% of itself, and typically moves a centre by 0.1 eV, or by 0.3 for an early metal's d and 0.7 for a metal's p."}, "notes": ["Our DFT code projects the states on free atoms' orbitals, made orthogonal by Löwdin's method, and our own script averages over energy, so counts and shares are approximate.", "A shell's centre is the mean energy of the middle 80% of its filled states, over all its element's atoms, and its marks are the means around their 10% and 90% points. Its count includes its share of the bonds, so a formally empty shell has one too.", "What a shell has below the lowest energy that is counted, as in the 2s bands of N, O and F, is left out, so its count can be short.", "Energies are from the valence-band top, and states are counted down to −12 eV. A shell may have gaps between its marks, so its centre is a mean and needn't be a level. Weight in a distant band can pull a mark far out, and the centre too.", "The shares of the highest filled and the lowest empty state are means over any states that are degenerate with them. Those within 0.3 eV can differ, since a flatter band nearby can outweigh that state.", "The rest of the states lies in shells that aren't named, such as most elements' outer s, or in no orbital, as between the atoms. Most metals' empty p shells aren't projected on, so their neighbours' counts and shares take in part of that weight.", "The remaining notes are on the crystal's structure and ground state.", "In our tests on compounds of Rh, Ir, Pd, Pt or Au with oxygen or a halogen, the gap in r²SCAN+rVV10 was typically 30 to 50% narrower than HSE06's, which may itself be too wide."], "caution": "The crystal's structure or ground state is in some doubt; see the notes after the results.", "structure": {"cell": {"a": 9.518, "b": 6.59, "c": 4.55, "beta": 100.8}, "sites": [["Pd", "2a", 0, 0, 0], ["S", "4i", 0.1966, 0, 0.6576], ["O", "4i", 0.1748, 0, 0.321], ["O", "4i", 0.3467, 0, 0.7636], ["O", "8j", 0.115, 0.1754, 0.7654]], "relaxed_in": "r²SCAN+rVV10", "starting_structure": "a calculated one from the Alexandria database"}, "values": {"filled_shells": {"Pd 4d": {"electrons_per_atom": 8.0, "centre_eV": -3.44, "lower_mark_eV": -7.1, "upper_mark_eV": -1.1}, "S 3p": {"electrons_per_atom": 1.3, "centre_eV": -6.25, "lower_mark_eV": -7.7, "upper_mark_eV": -2.7}, "O 2p": {"electrons_per_atom": 4.7, "centre_eV": -3.24, "lower_mark_eV": -7.4, "upper_mark_eV": -0.6}}, "shares_within_0.3_eV_of_the_valence_band_top_percent": {"O 2p": 80, "Pd 4d": 19, "the rest": 1}, "shares_within_0.3_eV_of_the_conduction_band_bottom_percent": {"O 2p": 48, "Pd 4d": 43, "S 3p": 2, "the rest": 7}, "shares_of_the_highest_filled_state_percent": {"O 2p": 81, "Pd 4d": 18, "the rest": 1}, "shares_of_the_lowest_empty_state_percent": {"O 2p": 47, "Pd 4d": 42, "S 3p": 3, "the rest": 8}}, "ground_state": {"method": "r²SCAN+rVV10", "program": "our DFT code", "energy_above_hull_meV_per_atom": 0, "magnetic_order": "none"}, "notes_on_the_results": {"notes": ["The remaining notes are on the crystal's structure and ground state.", "Learned potentials relaxed some other structures of this formula and put them higher, and DFT didn't calculate them, so one may still be lower."]}, "run_times": {"this_property": ["Our DFT code, r²SCAN+rVV10 single point with density of states (11 atoms, 150 k-points, 1,573-point k-mesh for the density of states): 20 s on 16 vCPUs (AMD EPYC)."]}}